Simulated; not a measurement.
{"formula": "Ba6Pd2I3Cl", "space_group": "C2/m", "property": "relaxed structure and formation energy", "method": {"name": "r²SCAN+rVV10", "program": "dft"}, "notes": ["A learned potential took the relaxation's first steps, and DFT finished it. No distortion of lower symmetry was looked for, except any that an order of spins or orbitals brings, so the crystal may be unstable against one.", "In our tests the cohesive energies of 22 transition metals missed by 0.4 eV per atom on average, and a compound carries its elements' errors in proportion.", "The states at the Fermi level are averaged over about 0.1 eV.", "A label such as Ba1 counts that element's sites, in the structure's order.", "The formation energy is relative to bcc Ba, fcc Pd (ferromagnetic in r²SCAN+rVV10, unlike the real metal; the moments lower that metal by about 10 meV per Pd atom), solid I₂ and Cl₂ molecules.", "Our list of phases has no other structure of this formula, so none was compared.", "Without a U, r²SCAN+rVV10 can turn an insulating oxide or halide with moments into a metal."], "structure": {"cell": {"a": 8.001, "b": 13.827, "c": 8.922, "beta": 107.32}, "sites": [["Ba", "4i", 0.2219, 0, 0.2059], ["Ba", "8j", 0.2419, 0.3267, 0.2076], ["Pd", "4g", 0, 0.1673, 0], ["I", "2c", 0, 0, 0.5], ["I", "4h", 0, 0.3379, 0.5], ["Cl", "2b", 0, 0.5, 0]], "relaxed_in": "r²SCAN+rVV10", "before_relaxation": {"source": "a calculated one from the Alexandria database", "space_group": "C2/m", "cell": {"a": 8.159, "b": 14.117, "c": 9.107, "beta": 107.35}, "sites": [["Ba", "4i", 0.219, 0, 0.2052], ["Ba", "8j", 0.2427, 0.3253, 0.2061], ["Pd", "4g", 0, 0.1671, 0], ["I", "2c", 0, 0, 0.5], ["I", "4h", 0, 0.3381, 0.5], ["Cl", "2b", 0, 0.5, 0]]}}, "values": {"formation_energy_eV_per_atom": -1.382, "energy_above_hull_meV_per_atom": 19, "cohesive_energy_eV_per_atom": 3.71, "band_gap_eV": 0.0, "states_at_fermi_level_per_eV_per_atom": 0.47, "unenhanced_sommerfeld_coefficient_mJ_per_K2_per_mol_of_atoms": 1.1, "density_g_per_cm3": 5.12, "volume_Å3_per_atom": 39.26, "magnetic_order": "antiferromagnetic", "kind_of_order_is_decided_in_this_method": false, "net_moment_μB_per_formula_unit": 0.0, "formation_energy_with_spin_orbit_eV_per_atom": -1.373, "band_gap_with_spin_orbit_eV": 0.0, "states_at_fermi_level_with_spin_orbit_per_eV_per_atom": 0.47, "dimensions_of_bonding": 3, "is_polar": false, "nearest_neighbours_Å": {"Ba–Pd": 3.15, "Ba–Cl": 3.28, "Ba–I": 3.58}, "neighbours": {"Ba1": "2 Pd at 3.15 Å, 1 Cl at 3.28 Å and 3 I (1 at 3.58 and 2 at 3.66 Å)", "Ba2": "2 Pd at 3.15 and 3.16 Å, 1 Cl at 3.28 Å and 3 I (1 at 3.61 and 2 at 3.69 Å)", "Pd": "6 Ba (4 at 3.15 and 2 at 3.16 Å) [octahedron, angles 86 to 92°]", "I1": "6 Ba (2 at 3.58 and 4 at 3.69 Å) [IBa₆ octahedron, angles 77 to 103°]", "I2": "6 Ba (2 at 3.61, 2 at 3.66 and 2 at 3.69 Å) [IBa₆ octahedron, angles 77 to 104°]", "Cl": "6 Ba at 3.28 Å [ClBa₆ octahedron, angles 86 to 94°]"}, "lowest_mixture_of_other_formulas": [{"formula": "Ba2PdI", "space_group": "R-3m", "share_of_atoms": 0.667, "formation_energy_eV_per_atom": -1.119, "structure_is_from": "OQMD"}, {"formula": "BaICl", "space_group": "Pnma", "share_of_atoms": 0.25, "formation_energy_eV_per_atom": -2.617, "structure_is_by_analogy": true}, {"formula": "Ba", "share_of_atoms": 0.083}], "energy_above_that_mixture_meV_per_atom": 19}, "notes_on_the_results": {"notes": ["The values with spin–orbit coupling rest on a further run, with no atom moved and the spins started along c. All the others leave it out. The coupling's change in the states at the Fermi level is only rough, above all near a band's edge, since its tetrahedra aren't corrected for the bands' curvature.", "The hull is built from a list of measured and predicted phases of these elements, in the same method. Most of those were relaxed by a learned potential and then loosely by DFT, which in a few left the potential's cell as it was. Unlike the crystal, the competing phases and elements weren't searched for opposed orders of spins that no one atom holds, which could lower some of them.", "Through its 3 I and 1 Cl, each Ba shares edges with 5 Ba, and corners with 10 Ba (Ba–Cl/I–Ba 77 to 180°). That count leaves out Pd.", "The magnetic order is undecided, since the lowest states are too close to rank with confidence. Each spin is spread over several atoms or lies between them. The spin density's absolute value adds up to 1.99 μB per formula unit, and the moments within atomic spheres, without their signs, to 0.39. The state that counts as parallel spins has a net moment of 1.94 μB per formula unit. DFT often gives a metal weak moments that the real one lacks, so this one's may not be real."], "on_the_method": {"known_error": "On compounds with a large volume per atom in our tests, it missed measured formation enthalpies by 0.06 eV per atom and volumes by 1.7% on average. Its competing phases and elements may have used any of our builds. Put on one zero, their energies agreed within 0.13 meV per atom in nine of ten, but about one magnetic run in fifty ended in another state."}}, "run_times": {"relaxation_and_ground_state": ["The learned potential PET-MAD, first guess at the structure, which DFT may not use (12 atoms): 11 s on 4 vCPUs (AMD EPYC).", "r²SCAN+rVV10 single point (12 atoms, 3×3×3 k-mesh, spin-polarised): 40 s on 4 vCPUs (Intel Xeon).", "r²SCAN+rVV10 single point, 9 runs (light settings): from 6 s (12 atoms, 84 k-points) to 48 s (24 atoms, 40 k-points, spin-polarised) on 16 vCPUs, summing to 4.4 min.", "r²SCAN+rVV10 relaxation, 4 runs (12 atoms): from 29 s (192 k-points, spin-polarised, 2 steps) to 59 s (192 k-points, 5 steps) on 16 vCPUs, summing to 2.7 min.", "r²SCAN+rVV10 single point, 20 runs (spin-polarised, light settings): from 57 s (12 atoms, 36 k-points) to 4.6 min (24 atoms, 18 k-points) on 4 vCPUs (Intel Xeon), summing to 41 min.", "r²SCAN+rVV10 single point, 6 runs (24 atoms, spin-polarised): from 93 s (96 k-points) to 5.6 min (240 k-points) on 16 vCPUs (Intel Xeon), summing to 17 min.", "r²SCAN+rVV10 relaxation (24 atoms, 96 k-points, spin-polarised, 3 steps): 3.5 min on 16 vCPUs (Intel Xeon).", "r²SCAN+rVV10 single point with band energies (24 atoms, 96 k-points, bands at 96 k-points, spin-polarised): 9.2 min on 16 vCPUs (Intel Xeon).", "r²SCAN+rVV10 single point with density of states (24 atoms, 30 k-points, 240-point k-mesh for the density of states, spin-polarised): 3.3 min on 16 vCPUs (Intel Xeon).", "r²SCAN+rVV10+SOC single point with density of states (24 atoms, 30 k-points, 240-point k-mesh for the density of states): 20 min on 32 vCPUs (Intel Xeon).", "Together these used 24 vCPU-hours."]}}